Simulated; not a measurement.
{"formula": "Ag2Nb(S2)(P2S6)", "space_group": "Pnma", "property": "relaxed structure and ground state", "method": {"name": "PBE+D3", "program": "dft", "in_general": "The crystal is relaxed with density functional theory in a plane-wave PAW code, using PBE+D3, with spin. That is PBE, a GGA functional, with the D3(BJ) correction for dispersion forces. DFT starts from a learned potential's guess (PET-MAD or PET-OMat) where that lies near the starting structure, and from the starting structure too where the guess goes far. A few collinear magnetic orders are tried wherever a moment survives, and the relaxation keeps the starting symmetry unless such an order lowers it. All this is at 0 K, for perfectly ordered crystals, without zero-point energy, spin–orbit coupling or a Hubbard U."}, "structure": {"cell": {"a": 12.039, "b": 26.486, "c": 6.706}, "sites": [["Ag", "8d", 0.0752, 0.0521, 0.0087], ["Ag", "8d", 0.1574, 0.0409, 0.5491], ["Nb", "8d", 0.1381, 0.6958, 0.9803], ["P", "8d", 0.1123, 0.6068, 0.3206], ["P", "8d", 0.1648, 0.6073, 0.6416], ["S", "4c", 0.0323, 0.25, 0.0454], ["S", "4c", 0.1915, 0.25, 0.5117], ["S", "4c", 0.2904, 0.25, 0.7564], ["S", "4c", 0.435, 0.25, 0.2073], ["S", "8d", 0.0091, 0.6655, 0.2672], ["S", "8d", 0.0227, 0.6234, 0.7923], ["S", "8d", 0.0382, 0.5369, 0.292], ["S", "8d", 0.2468, 0.5398, 0.6924], ["S", "8d", 0.2334, 0.1667, 0.1898], ["S", "8d", 0.2522, 0.6228, 0.1626]], "relaxed_in": "PBE+D3", "starting_structure": "a measured one from the Crystallography Open Database", "before_relaxation": {"space_group": "Pnma", "cell": {"a": 12.219, "b": 26.372, "c": 6.752}, "sites": [["Ag", "8d", 0.0848, 0.0546, 0.0133], ["Ag", "8d", 0.1493, 0.0437, 0.5078], ["Nb", "8d", 0.1325, 0.6956, 0.9667], ["P", "8d", 0.1068, 0.6064, 0.3074], ["P", "8d", 0.1576, 0.6071, 0.6257], ["S", "4c", 0.0351, 0.25, 0.0604], ["S", "4c", 0.2002, 0.25, 0.4996], ["S", "4c", 0.2977, 0.25, 0.7404], ["S", "4c", 0.4388, 0.25, 0.1957], ["S", "8d", 0.005, 0.6645, 0.251], ["S", "8d", 0.0188, 0.6228, 0.7765], ["S", "8d", 0.0309, 0.5375, 0.2804], ["S", "8d", 0.2346, 0.5393, 0.6737], ["S", "8d", 0.2417, 0.1659, 0.1764], ["S", "8d", 0.2434, 0.6213, 0.1479]]}}, "values": {"volume_Å3_per_atom": 20.56, "density_g_per_cm3": 3.9, "formation_energy_eV_per_atom": -0.402, "band_gap_eV": 1.48, "least_direct_gap_eV": 1.55, "magnetic_order": "none"}, "measured": ["The calculation began from the structure of COD 1509676 (Wu and Bensch, Journal of Solid State Chemistry, 2008, doi:10.1016/j.jssc.2008.11.017)."], "notes_on_the_results": {"notes": ["Relaxed Ag₂Nb(S₂)(P₂S₆): space group Pnma, 104 atoms in the primitive cell, 20.56 Å³ per atom, 3.90 g/cm³", "Neighbours: Ag1 has 4 S (3 at 2.47 to 2.59 and 1 at 3.06 Å) and 2 Ag at 3.25 and 3.31 Å [AgS₄, with angles of 74 to 149°; 2 more S at 3.63 to 3.67 Å]. Ag2 has 5 S (4 at 2.54 to 2.66 and 1 at 3.05 Å) and 1 Ag at 3.25 Å. Nb has 8 S at 2.49 to 2.68 Å and 1 Nb at 2.87 Å. P1 and P2 have 3 S at 2.02 to 2.07 Å and 1 P at 2.24 Å. S1, S2, S3 and S4 have 1 S at 2.03 Å and 2 Nb at 2.49 to 2.51 Å. S5 and S9 have 1 P at 2.02 Å and 1 Nb at 2.60 Å (P–S–Nb 89 to 90°). S6 and S10 have 1 P at 2.03 Å, 1 Ag at 2.54 to 2.59 Å and 1 Nb at 2.67 to 2.68 Å. S7 has 1 P at 2.06 Å and 4 Ag (2 at 2.47 to 2.59 and 2 at 3.05 to 3.06 Å). S8 has 1 P at 2.07 Å and 3 Ag (1 at 2.49, 1 at 2.58 and 1 at 2.66 Å).", "DFT ends in this structure both from the starting structure and from a learned potential's guess.", "Formation energy: −0.402 eV per atom, from fcc Ag (space group Fm-3m), bcc Nb (space group Im-3m), black P (space group Cmce; measured enthalpies usually start from red P or else from white P, which lies higher) and orthorhombic S₈ (space group Fddd).", "Magnetism: no moments survive from a start with parallel spins.", "Band gap (PBE+D3): 1.48 eV, indirect, from Γ to a point near k = (0.12, 0, 0.21). At their nearest, the two edges' k-points lie 0.21 Å⁻¹ apart. The least direct gap is 1.55 eV, at a point near k = (0.08, 0, 0.11). Here k is in the reciprocal axes of the conventional cell."]}, "run_times": {"this_calculation": ["The learned potential PET-MAD, first guess at the structure, which DFT may not use (104 atoms): 31 s on 4 vCPUs (AMD EPYC).", "PBE+D3 single point, 3 runs (104 atoms): from 53 s (24 k-points) to 1.7 min (6 k-points, spin-polarised) on 16 vCPUs, summing to 3.6 min.", "PBE+D3 relaxation, 2 runs (104 atoms, 6 k-points): 65 s (11 steps) and 69 s (7 steps) on 16 vCPUs (AMD EPYC).", "PBE+D3 single point with band energies, 3 runs (104 atoms, 6 k-points): from 55 s (bands at 17 k-points) to 64 s (bands at 20 k-points) on 16 vCPUs (AMD EPYC), summing to 3.0 min.", "s-dftd3, D3 dispersion energies at several volumes (104 atoms): 2 s on 4 vCPUs (AMD EPYC).", "Together these used 2.4 vCPU-hours."]}}